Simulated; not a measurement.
{"reaction": "[Ge(OH)₅]⁻ + C₂H₄O₃ ⇌ [Ge(C₂H₂O₃)(OH)₃]⁻ + 2 H₂O", "what": "Exchange of hydroxide, oxide or water for C₂H₄O₃, to give Ge(IV) with 1 × glycolate, at a net charge of −1", "ligand": {"name": "glycolate", "as_a_neutral_molecule": "C₂H₄O₃", "SMILES_without_its_movable_protons,_and_with_its_donors_numbered": "[O-:1]CC([O-:2])=[O:3]"}, "about": "An equilibrium in water at 25 °C and infinite dilution, of the sort that decides what wet etches, cleans and polishes dissolve and keep in solution. A complex here has one central atom, and is given in its lowest form found, with whatever number of bound waters that has. Ions and ligands are crossed to fill series, so many of these species would really precipitate, polymerise or react further, or form too slowly to be seen, and none of that is considered.", "series": ["Exchange of hydroxide, oxide or water for C₂H₄O₃, to give M(IV) with 1 × glycolate, at a net charge of −1", "Exchange of hydroxide, oxide or water for L, with a charge of 0, to give Ge(IV) with 1 × L, at a net charge of −1", "Exchange of hydroxide, oxide or water for C₂H₄O₃, to give Ge(IV) with n × glycolate, at a net charge of −1", "Exchange of hydroxide, oxide or water for C₂H₄O₃, to give Ge(IV) with 1 × glycolate, at a net charge of q"], "method": {"solvent": "There are two models of the water, both inside a continuum. The fuller one gives each solute 12 explicit outer waters, beyond any that are bound to its centre. The other has no outer waters. The continuum has no hydrogen bonds, and hydrates small or highly charged ions too weakly, so without outer waters a reaction that neutralises charge is often too favourable by many powers of ten.", "structures": "The learned potential OrbMol-v2, with a cheap continuum and corrections from DFT, searched the number of bound waters, the donors, the protons' places, the shape and the conformation. The lowest forms were then relaxed in B3LYP-D4 by PySCF, in C-PCM water with SMD's radii, with def2-SVP on H to F, def2-TZVP on heavier atoms (less the main groups' f functions), and diffuse functions on N, chalcogens and halogens. They were ranked by their free energy in ωB97M-V, the main method, less 8 kJ/mol for each bound water, which is our estimate of its gain from outer waters. The lowest was given outer waters, as were any close second and any likely form with one or two more bound waters, which may last only among outer ones. The lowest of those was then taken, by that method and the potential's vibrations, or by DFT's own where those were in doubt. It's used in every method. The model with no outer waters uses the form from which that cluster was begun, which needn't be its own lowest. Except under its clusters, a species is described below as it is with no outer waters.", "outer_waters": "The learned potential searched about 250 arrangements of the outer waters on that form, and B3LYP-D4 relaxed the whole of the likeliest cluster in which the solute keeps its protons and ligands. Its vibrations are from one-sided differences of DFT's forces, less the potential's estimate of their anharmonic error. A solute X has the chemical potential of X(H₂O)₁₂, less that of (H₂O)₁₂ at a twelfth of the liquid's concentration. One minimum so stands for the liquid's many arrangements. Bound waters may come off as it relaxes, which leaves more than 12 outer ones, and those further ones are subtracted at water's own chemical potential. The solute's conformation isn't searched again among the waters, so it may keep an inner hydrogen bond that they would really open. A free ligand, or an ion with only water's ligands, usually has the mean of two or three independent searches. Any CCSD(T) value with outer waters is ωB97M-V's, plus what CCSD(T) changes in the reaction without them, in which each proton is for this counted as H₃O⁺ less H₂O. There is none if a species has another form among the waters.", "free_energies": "All methods share the terms for nuclear motion: a rigid rotor with B3LYP-D4's unscaled harmonic vibrations, from differences of its forces, with Grimme's free-rotor entropy for modes under about 100 cm⁻¹. Small imaginary wavenumbers, which waters' nearly free turns often give, count as real. The terms include the spin's multiplicity and the symmetry number, which for a complex and its clusters is that of its donors on the nearest ideal polyhedron, halved if it's chiral and its ligand isn't. A linear complex has the whole molecule's, if that is larger. Other forms, conformers and orbital degeneracy aren't counted. Solutes are at 1 mol/L, and water is the pure liquid.", "energies": "Final energies are single points by PySCF, in the def2-TZVPD basis with density fitting, in SMD's continuum of water at 25 °C, with SMD18's radii for Br and I and at least 2 Å for each metal. Elements past Kr have def2's scalar-relativistic core potentials, and there is no other relativity, no spin–orbit coupling and no counterpoise correction. The second continuum is C-PCM, with 1.2 times the van der Waals radii (1.32 Å for H, and at least 2.4 Å for metals) and no surface tensions. The values in a vacuum are on the same structures. There most ions with two or more negative charges don't bind their last electrons, which only the basis holds in. CCSD(T) is a composite estimate of its basis limit in a vacuum, with ωB97M-V's solvation energy added: Hartree–Fock in quadruple zeta, MP2's correlation extrapolated from triple and quadruple zeta (both by PySCF), and Psi4's DLPNO-CCSD(T) less its local MP2 in triple zeta, with its normal cut-offs, but for a tight one on pairs and looser ones on triples. The bases are jun-cc-pV(n+d)Z for H, B to F and Al to Cl, cc-pwCVnZ for the d block, and aug-cc-pwCVnZ less its highest diffuse shell for the heavier p block, with core potentials from Cu on. The d block's outer cores and the heavier p block's d shells are correlated, and other cores are frozen. On 14 small reactions of ours, the local approximation was 0.014 eV (0.6% of their mean size) from canonical CCSD(T) on average, and at most 0.04 eV (3%), and bound every complex a little too weakly.", "water": "With outer waters, a water molecule's chemical potential is the step from (H₂O)₁₂ to (H₂O)₁₃, by the means of about 16 searches of each. Without them, it's that of one molecule in the continuum, at 55.34 mol/L.", "properties": "Charges, spins and Wiberg's bond orders are of ωB97M-V's orbitals in SMD, in intrinsic atomic orbitals that are built on the free atoms' Hartree–Fock orbitals. The frontier levels are that calculation's too, where the lowest empty one is often a diffuse state, and the dipole is about the centre of mass.", "tests": "Of 464 species that were searched again with twice the starts, 13 came out over 14 kJ/mol lower with outer waters, which is 2.5 powers of ten in a constant, and 13 as much higher. The largest fall was 25 kJ/mol. Of 925 searches of outer waters on ions that had several, 1 ended over 25 kJ/mol above their middle one, or the lower of two. Such a stray is left out, but wouldn't be noticed in a complex with a ligand, which nearly always has only one. In 189 reactions with no outer waters, ωB97M-V/def2-QZVPPD was 2.9 kJ/mol from the main method on average (4.2% of their free energies' mean size). In 189 reactions with no outer waters, ωB97M-V by Psi4 was 0.9 kJ/mol from the main method on average (1.3% of their free energies' mean size).", "runs": "The runs below include those on rival forms, whose warnings needn't apply to the forms that are used."}, "results": [{"model": "with 12 outer waters", "equation": "[Ge(OH)₅]⁻ + C₂H₄O₃ ⇌ [Ge(C₂H₂O₃)(OH)₃]⁻ + 2 H₂O", "known_error": "We found too few measured constants of this sort to check it. As a rough guide, this is the check of our binding constants. Against 553 binding constants that were measured, or follow from measured constants, ωB97M-V's values with 12 outer waters were 2.5 powers of ten off on average (50% of their mean size), with a mean error of +1.8.", "scatter": "Independent searches of one solute's outer waters scatter by about 6 kJ/mol, which here is a standard deviation of about 1.3 in the value.", "log₁₀ K of exchange": {"ωB97M-V": 10.4, "PBE0-D3(BJ)": 10.8, "r²SCAN-D4": 9.5, "CCSD(T)": 11.1}, "agreement": "The 4 methods agree in sign, and span 1.6, or 15% of ωB97M-V's value. They share the structures and the model of the water, whose errors aren't in that spread."}, {"model": "with no outer waters", "equation": "[Ge(OH)₅]⁻ + C₂H₄O₃ ⇌ [Ge(C₂H₂O₃)(OH)₃]⁻ + 2 H₂O", "known_error": "We found too few measured constants of this sort to check it. As a rough guide, this is the check of our binding constants. Against 553 binding constants that were measured, or follow from measured constants, ωB97M-V's values with no outer waters were 9.3 powers of ten off on average (185% of their mean size), with a mean error of +9.3.", "log₁₀ K of exchange": {"ωB97M-V": 11.5, "PBE0-D3(BJ)": 11.8, "r²SCAN-D4": 11.1, "LC-ωPBE-D3(BJ)": 12.3, "CCSD(T)": 12.2}, "agreement": "The 5 methods agree in sign, and span 1.2, or 10% of ωB97M-V's value. They share the structures and the model of the water, whose errors aren't in that spread.", "in_another_continuum": {"ωB97M-V in C-PCM": 12.7}}], "free_energy's_parts_kJ_per_mol": {"ωB97M-V energy in a vacuum": -81.3, "ωB97M-V SMD solvation": 34.7, "B3LYP-D4 nuclear motion, with spin and symmetry": -19.3, "total with no outer waters": -65.8, "ωB97M-V change to the model with outer waters": 6.2, "total with 12 outer waters": -59.6}, "species": [{"species": "[Ge(OH)₅]⁻", "spin": "singlet", "coordination_number": 5, "shape": "trigonal bipyramidal", "bonds_to_the_centre": [{"donor": "OH", "B3LYP-D4_lengths_Å": [1.829, 1.829, 1.833, 1.875, 1.911], "ωB97M-V_bond_orders": [0.68, 0.67, 0.67, 0.6, 0.57]}], "ωB97M-V_charges_e": {"Ge": 1.7, "OH, on average": -0.54}, "most_positive_proton": {"on": "O", "ωB97M-V_charge_e": 0.395, "B3LYP-D4_bond_length_Å": 0.97}, "ωB97M-V_levels_eV": {"highest filled": -10.426, "lowest empty": 0.683}, "ωB97M-V_dipole_D": 5.75, "ωB97M-V_SMD_solvation_energy_kJ_per_mol": -310.9, "CCSD_T1_diagnostic": 0.0137, "B3LYP-D4_zero_point_energy_kJ_per_mol": 178.2, "B3LYP-D4_symmetric_stretch_of_the_bonds_to_the_centre_cm⁻¹": 607, "symmetry_number": 6, "searched": {"relaxations by the learned potential": 264, "constitutions ranked by DFT": 7, "forms that DFT began to relax": 7}, "other_forms": [{"form": "[GeO(OH)₃]⁻", "spin": "singlet", "shape": "tetrahedral", "donors": {"OH": 3, "O": 1}, "free_energy_above_it_with_no_outer_waters_kJ_per_mol": {"ωB97M-V": 12.7, "PBE0-D3(BJ)": 8.2, "r²SCAN-D4": 15.8, "LC-ωPBE-D3(BJ)": 8.3}}], "its_clusters_with_outer_waters": [{"hydrogen_bonds_given_to_the_outer_waters": 5, "hydrogen_bonds_taken_from_them": 7, "ωB97M-V_charge_on_them_e": -0.33, "B3LYP-D4_bonds_to_the_centre_Å": {"OH": [1.814, 1.826, 1.83, 1.887, 1.918]}, "ωB97M-V_chemical_potential_less_that_with_no_outer_waters_kJ_per_mol": -2.9}, {"hydrogen_bonds_given_to_the_outer_waters": 3, "hydrogen_bonds_taken_from_them": 6, "ωB97M-V_charge_on_them_e": -0.33, "B3LYP-D4_bonds_to_the_centre_Å": {"OH": [1.812, 1.829, 1.837, 1.879, 1.902]}, "ωB97M-V_chemical_potential_less_that_with_no_outer_waters_kJ_per_mol": -7.5}, {"hydrogen_bonds_given_to_the_outer_waters": 5, "hydrogen_bonds_taken_from_them": 6, "ωB97M-V_charge_on_them_e": -0.28, "B3LYP-D4_bonds_to_the_centre_Å": {"OH": [1.824, 1.827, 1.827, 1.871, 1.932]}, "ωB97M-V_chemical_potential_less_that_with_no_outer_waters_kJ_per_mol": 8.0}]}, {"species": "C₂H₄O₃", "spin": "singlet", "the_ligands'_movable_protons_are_on": {"alcohol O": 1, "carboxyl O": 1}, "most_positive_proton": {"on": "O", "ωB97M-V_charge_e": 0.424, "B3LYP-D4_bond_length_Å": 0.982}, "ωB97M-V_most_negative_donor's_charge_e": -0.62, "ωB97M-V_levels_eV": {"highest filled": -10.455, "lowest empty": 0.948}, "ωB97M-V_dipole_D": 5.84, "ωB97M-V_SMD_solvation_energy_kJ_per_mol": -55.4, "CCSD_T1_diagnostic": 0.0144, "B3LYP-D4_zero_point_energy_kJ_per_mol": 174.5, "symmetry_number": 1, "searched": {"relaxations by the learned potential": 132, "constitutions ranked by DFT": 1, "forms that DFT began to relax": 4}, "its_clusters_with_outer_waters": [{"hydrogen_bonds_given_to_the_outer_waters": 2, "hydrogen_bonds_taken_from_them": 3, "ωB97M-V_charge_on_them_e": 0.04, "ωB97M-V_chemical_potential_less_that_with_no_outer_waters_kJ_per_mol": 9.9}, {"hydrogen_bonds_given_to_the_outer_waters": 2, "hydrogen_bonds_taken_from_them": 3, "ωB97M-V_charge_on_them_e": 0.03, "ωB97M-V_chemical_potential_less_that_with_no_outer_waters_kJ_per_mol": 11.9}, {"hydrogen_bonds_given_to_the_outer_waters": 2, "hydrogen_bonds_taken_from_them": 4, "ωB97M-V_charge_on_them_e": 0.0, "ωB97M-V_chemical_potential_less_that_with_no_outer_waters_kJ_per_mol": 14.1}]}, {"species": "[Ge(C₂H₂O₃)(OH)₃]⁻", "spin": "singlet", "coordination_number": 5, "shape": "trigonal bipyramidal", "opposite_each_other": ["OH and carboxyl O of C₂H₂O₃"], "bonds_to_the_centre": [{"donor": "alcohol O of C₂H₂O₃", "B3LYP-D4_lengths_Å": [1.825], "ωB97M-V_bond_orders": [0.67]}, {"donor": "carboxyl O of C₂H₂O₃", "B3LYP-D4_lengths_Å": [2.031], "ωB97M-V_bond_orders": [0.4]}, {"donor": "OH", "B3LYP-D4_lengths_Å": [1.803, 1.809, 1.838], "ωB97M-V_bond_orders": [0.72, 0.71, 0.65]}], "ωB97M-V_charges_e": {"Ge": 1.71, "C₂H₂O₃": -1.2, "OH, on average": -0.5}, "most_positive_proton": {"on": "O", "ωB97M-V_charge_e": 0.404, "B3LYP-D4_bond_length_Å": 0.969}, "ωB97M-V_levels_eV": {"highest filled": -9.985, "lowest empty": 0.751}, "ωB97M-V_dipole_D": 4.61, "ωB97M-V_SMD_solvation_energy_kJ_per_mol": -270.0, "CCSD_T1_diagnostic": 0.0148, "B3LYP-D4_zero_point_energy_kJ_per_mol": 226.0, "symmetry_number": 1, "searched": {"relaxations by the learned potential": 352, "constitutions ranked by DFT": 24, "forms that DFT began to relax": 9}, "other_forms": [{"form": "[Ge(C₂H₃O₃)(OH)₄]⁻", "spin": "singlet", "shape": "trigonal bipyramidal", "donors": {"carboxyl O of C₂H₃O₃": 1, "OH": 4}, "the_ligands'_movable_protons_are_on": {"alcohol O": 1}, "free_energy_above_it_with_no_outer_waters_kJ_per_mol": {"ωB97M-V": 29.5, "PBE0-D3(BJ)": 27.7, "r²SCAN-D4": 26.0, "LC-ωPBE-D3(BJ)": 32.9}}], "B3LYP-D4_harmonic_wavenumbers_cm⁻¹": "73 87 132 164 216 227 244 267 282 292 322 332 394 538 574 596 612 640 659 742 892 931 941 949 1019 1112 1238 1334 1377 1432 1673 3029 3080 3785 3798 3806", "B3LYP-D4_atoms_Å": "Ge 0.000 0.000 0.000; O 0.425 -0.609 -1.667; C 1.773 -0.513 -2.072; C 2.619 0.181 -1.012; O 3.825 0.390 -1.185; O 1.965 0.514 0.049; H 1.857 0.063 -3.010; H 2.202 -1.515 -2.250; O -1.783 -0.412 -0.180; O 0.383 -1.054 1.420; O -0.401 1.724 0.344; H -1.899 -1.307 -0.531; H -0.433 -1.472 1.737; H 0.412 2.239 0.461", "its_clusters_with_outer_waters": [{"hydrogen_bonds_given_to_the_outer_waters": 3, "hydrogen_bonds_taken_from_them": 9, "ωB97M-V_charge_on_them_e": -0.36, "B3LYP-D4_bonds_to_the_centre_Å": {"alcohol O of C₂H₂O₃": [1.831], "carboxyl O of C₂H₂O₃": [2.024], "OH": [1.804, 1.806, 1.833]}, "ωB97M-V_chemical_potential_less_that_with_no_outer_waters_kJ_per_mol": -0.7}], "the_first_cluster's_B3LYP-D4_atoms_Å": "Ge 0.000 0.000 0.000; O 0.038 -0.304 -1.805; C 1.295 -0.370 -2.444; C 2.409 -0.171 -1.432; O 3.606 -0.119 -1.770; O 2.011 -0.057 -0.223; H 1.379 0.411 -3.219; H 1.438 -1.351 -2.928; O -1.830 0.085 0.051; O 0.274 -1.353 1.163; O 0.182 1.661 0.680; H -2.265 -0.639 -0.458; H -0.556 -1.714 1.571; H 1.110 1.836 0.989; O 4.301 -0.401 -4.436; H 4.067 -0.307 -3.483; H 5.261 -0.531 -4.441; O 1.932 -3.333 0.177; H 1.322 -2.649 0.540; H 1.502 -4.177 0.379; O 1.601 -0.197 3.303; H 2.053 -0.826 3.883; H 1.200 -0.731 2.575; O 4.802 1.350 0.315; H 5.233 2.117 -0.092; H 4.461 0.819 -0.440; O -0.515 3.683 -1.045; H -0.229 2.995 -0.394; H -0.595 4.499 -0.530; O -1.910 -2.369 2.446; H -2.332 -1.494 2.642; H -1.628 -2.715 3.305; O -3.116 -1.711 -1.628; H -4.077 -1.699 -1.508; H -2.936 -1.062 -2.350; O -2.867 0.183 2.580; H -2.585 0.206 1.632; H -2.140 0.672 3.029; O -2.187 0.281 -3.326; H -1.336 0.078 -2.874; H -2.523 1.045 -2.804; O -2.878 2.205 -1.383; H -2.559 1.480 -0.794; H -2.137 2.850 -1.350; O 2.599 2.055 1.923; H 3.370 1.811 1.362; H 2.415 1.260 2.469; O -0.598 1.606 3.401; H 0.113 0.970 3.621; H -0.435 1.772 2.446"}], "run_times": ["a search by a learned potential (OrbMol-v2, with a cheap continuum), with single points by B3LYP-D4 in C-PCM water in PySCF, 4 runs (3 to 17 atoms): 18 to 268 s each on 8 vCPUs (AMD EPYC, Intel Xeon).", "relaxation of the likeliest forms by B3LYP-D4 in C-PCM water, in PySCF, 3 runs (3 to 11 atoms): 17 to 216 s each on 4 vCPUs (AMD EPYC).", "a search by a learned potential (OrbMol-v2, with a cheap continuum), with single points and forces by B3LYP-D4 in C-PCM water in PySCF, 2 runs (14 to 20 atoms): 85 to 523 s each on 8 vCPUs (AMD EPYC, Intel Xeon).", "relaxation of the likeliest forms by B3LYP-D4 in C-PCM water, in PySCF, 2 runs (14 to 17 atoms): 85 to 449 s each on 8 vCPUs (AMD EPYC, Intel Xeon).", "vibrations by B3LYP-D4 in C-PCM water, in PySCF, 4 runs (3 to 11 atoms): 5 to 200 s each on 4 vCPUs (AMD EPYC).", "def2-TZVPD single points in PySCF, in four functionals in SMD water, and in ωB97M-V also in C-PCM and a vacuum, 13 runs (3 to 17 atoms): 11 to 483 s each on 4 vCPUs (AMD EPYC, Intel Xeon).", "a search for forms with more bound waters by a learned potential (OrbMol-v2, with a cheap continuum), with single points by B3LYP-D4 in C-PCM water in PySCF, 2 runs (14 to 17 atoms): 29 to 39 s each on 8 vCPUs (AMD EPYC, Intel Xeon).", "a search of outer waters by a learned potential (OrbMol-v2, with a cheap continuum), 7 runs (45 to 50 atoms): 656 to 793 s each on 32 vCPUs (AMD EPYC).", "relaxation with outer waters by B3LYP-D4 in C-PCM water, in PySCF, 7 runs (45 to 50 atoms): 409 to 778 s each on 16 vCPUs (AMD EPYC, Intel Xeon).", "vibrations with outer waters by B3LYP-D4 in C-PCM water, in PySCF, 11 runs (45 to 50 atoms): 1,013 to 2,309 s each on 32 vCPUs (AMD EPYC, Intel Xeon).", "def2-TZVPD single points in PySCF, in three functionals in SMD water, 7 runs (45 to 50 atoms): 509 to 1,097 s each on 16 vCPUs (AMD EPYC, Intel Xeon).", "vibrations by B3LYP-D4 in C-PCM water, in PySCF, 2 runs (14 to 17 atoms): 139 to 235 s each on 16 vCPUs (AMD EPYC)."]}